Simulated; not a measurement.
{"formula": "K2ZnSn2Se6", "space_group": "P4/ncc", "property": "the gap and the moments in a hybrid functional", "method": {"name": "a hybrid functional, starting from the crystal as relaxed in r²SCAN+rVV10", "program": "dft", "settings": {"hybrid": "r2SCAN0"}, "run_in": "r²SCAN0", "as_run": ["The DFT code calculated the crystal as relaxed in r²SCAN+rVV10, with no atom moved, in r²SCAN0, which has 25% exact exchange at every range, with the rest of exchange and correlation from r²SCAN."], "in_general": "Bands and any moments are made self-consistent in the hybrid from the ground state's magnetic order, with atoms held and without spin–orbit coupling. The less a crystal screens, the more exact exchange it needs. In our tests against 125 nonmagnetic solids' measured gaps, HSE06 was mostly nearer where PBE0 gave under 5 eV, which averaged 0.5 too wide. PBE0 was nearer above. Beyond 6.5 eV both fell short. The DFT code gives the levels and the moments, and our own scripts find the band edges among them."}, "notes": ["The DFT code calculated the crystal as relaxed in r²SCAN+rVV10, with no atom moved, in r²SCAN0, which has 25% exact exchange at every range, with the rest of exchange and correlation from r²SCAN."], "structure": {"origin_choice": 2, "cell": {"a": 8.144, "c": 19.582}, "sites": [["K", "4c", 0.25, 0.25, 0.0242], ["K", "4c", 0.25, 0.25, 0.324], ["Zn", "4b", 0.75, 0.25, 0], ["Sn", "8e", 0.75, 0.25, 0.1613], ["Se", "8f", 0.0838, 0.9162, 0.25], ["Se", "16g", 0.0701, 0.5924, 0.0806]], "relaxed_in": "r²SCAN+rVV10", "starting_structure": "a measured one from the Crystallography Open Database"}, "values": {"band_gap_by_r²SCAN0_in_eV": 3.37}, "notes_on_the_results": {"notes": ["Band gap (r²SCAN0): 3.37 eV, indirect, from a point near k = (0.23, 0.23, 0) to Γ. At their nearest, the two edges' k-points lie 0.25 Å⁻¹ apart. The least direct gap is 3.44 eV, at Γ. r²SCAN+rVV10's own gap is 1.88 eV, and its least direct gap is 1.94 eV. Here k is in the reciprocal axes of the conventional cell."]}, "run_times": {"this_calculation": ["r²SCAN0 single point with band energies (44 atoms, 4 k-points, bands at 5 k-points): 85 s on 32 vCPUs (AMD EPYC)."]}}